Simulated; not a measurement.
{"formula": "C16H12MnN8", "space_group": "C2/c", "property": "band gap and magnetic moments under pressure", "method": {"name": "r²SCAN+rVV10, from cells of slightly less and more volume with the shape and atoms relaxed, at 0 K", "program": "dft", "known_error": "In our tests of r²SCAN on nine mostly stiff crystals without moments, the gap's dE/d ln V was on average 1.0 eV from the measured one and its dE/dP 7 meV per GPa, though a soft crystal's error per GPa can be many times that, and those tests say nothing of a magnet's slopes."}, "notes": ["The remaining notes are on the crystal's structure and ground state.", "Without a U, the gap in r²SCAN+rVV10 of a compound with moments on an open d shell can be several times too narrow.", "r²SCAN+rVV10 can choose the wrong magnetic order, or give one to a crystal that really has none."], "caution": "The crystal's structure or ground state is in some doubt; see the notes after the results.", "structure": {"cell": {"a": 16.595, "b": 9.605, "c": 11.825, "beta": 119.59}, "sites": [["Mn", "4c", 0.25, 0.25, 0], ["C", "8f", 0.044, 0.1622, 0.9503], ["C", "8f", 0.0516, 0.1529, 0.2707], ["C", "8f", 0.104, 0.282, 0.3395], ["C", "8f", 0.0847, 0.3592, 0.4232], ["C", "8f", 0.1098, 0.1744, 0.6998], ["C", "8f", 0.1346, 0.4792, 0.4799], ["C", "8f", 0.1752, 0.3303, 0.3195], ["C", "8f", 0.2206, 0.4527, 0.378], ["N", "8f", 0.0407, 0.1229, 0.5971], ["N", "8f", 0.123, 0.1905, 1.0033], ["N", "8f", 0.178, 0.2119, 0.791], ["N", "8f", 0.2006, 0.4721, 0.9564], ["H", "8f", 0.0612, 0.1354, 0.187], ["H", "8f", 0.0301, 0.328, 0.4429], ["H", "8f", 0.0842, 0.0634, 0.3351], ["H", "8f", 0.1209, 0.5412, 0.5452], ["H", "8f", 0.194, 0.2749, 0.256], ["H", "8f", 0.2742, 0.5053, 0.8606]], "relaxed_in": "r²SCAN+rVV10", "starting_structure": "a measured one from the Crystallography Open Database"}, "values": {"gap_slope_with_pressure_meV_per_GPa": null, "gap_slope_with_log_volume_eV": null, "least_direct_gap_slope_with_log_volume_eV": null, "log_moment_slope_with_log_volume": null, "hydrostatic_bulk_modulus_GPa": null}, "ground_state": {"method": "r²SCAN+rVV10", "program": "dft", "energy_above_hull_meV_per_atom": 234, "band_gap_eV": 2.21, "magnetic_order": "antiferromagnetic"}, "notes_on_the_results": {"notes": ["Under pressure the structure rearranges, with atoms moving by up to 0.15 Å, so the numbers that follow may be far off, and don't count as results. With 2% less and more volume (steps of 0.02 in ln V), and the shape and atoms relaxed, in the same magnetic order, the pressure changes by +0.21 and −0.16 GPa, which is a bulk modulus of 9.2 GPa. Each 1% of volume changes a by −0.05%, b by 0.26% and c by 0.97%, and the angles too. The r²SCAN+rVV10 gap changes by −9 meV when squeezed and by +5 meV when stretched, so dE/d ln V is 0.35 eV and dE/dP is −38.1 meV per GPa. The least direct gap changes by −5 meV when squeezed and by +3 meV when stretched, so its dE/d ln V is 0.20 eV and its dE/dP is −21.6 meV per GPa. The integral of the spin density's size, which is 0.14 μB per atom, changes by +0.08% when squeezed and by −0.06% when stretched, so d ln m/d ln V is −0.03.", "The remaining notes are on the crystal's structure and ground state.", "The crystal's relaxation moved far from the starting structure.", "Its volume ends 8% smaller and its cell's c ends 10% shorter than in the measured structure from which it began. The calculation leaves out thermal and zero-point expansion."]}, "run_times": {"this_property": ["r²SCAN+rVV10 relaxation in a fixed cell, 9 runs (74 atoms, 48 k-points, spin-polarised): from 85 s (6 steps) to 3.8 min (9 steps) on 16 vCPUs (AMD EPYC), summing to 25 min.", "r²SCAN+rVV10 single point with band energies, 3 runs (74 atoms, 48 k-points, spin-polarised): from 76 s (bands at 50 k-points) to 98 s (bands at 74 k-points) on 16 vCPUs (AMD EPYC), summing to 4.2 min.", "Together these used 7.8 vCPU-hours."]}}